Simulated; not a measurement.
{"formula": "TlNdBr4", "space_group": "C2/c", "property": "refractive index and optical absorption", "method": {"name": "r²SCAN+rVV10 by independent particles, moved to HSE06's gap, without excitons, local fields, phonons or spin–orbit coupling", "program": "our DFT code", "known_error": "We have no test with 4f electrons held in the core, and in our tests on 54 other crystals with direct gaps over 1.2 eV, it missed the refractive index measured below the gap by 3% on average."}, "notes": ["If p, d or f levels of Tl form a band edge, spin–orbit coupling mixes them, which can brighten a weak or forbidden transition, though not one that parity forbids. The 4f electrons of Nd are held in the core, so every transition from or to them is missing, and the real crystal can absorb light below these onsets.", "Spin–orbit coupling, which is left out, narrows the band gap by an estimated 0.07 eV, but hardly changes the least direct one.", "The onsets rest on HSE06's gap, which is too narrow in such halides, and leave out excitons, which lower a real edge and so take back part of that error. In our tests on five, that gap lay from 1.5 eV under the measured edge of absorption to 0.3 above it.", "In our tests on five halides of Tl or Pb, HSE06's gap with the coupling was 0.4 to 1.0 eV narrower than the measured one.", "Coordinates of k are in the reciprocal axes of the conventional cell.", "The remaining notes are on the crystal's structure and ground state.", "Nd is calculated as trivalent, with its 4f electrons held in the core, so their moment and levels are left out. Its PAW file is pslibrary's, regenerated with an added f projector that was set by agreement with VASP.", "The gap in r²SCAN+rVV10 is usually too narrow, but the 4f levels that are left out, above all Pr's and Tb's, can really lie inside a wide gap, and make the real one narrower still.", "The ground state's values with spin–orbit coupling are our DFT code's without it, plus the changes that VASP finds in r²SCAN, since our DFT code can't add it with our PAW files that hold 4f electrons in the core."], "values": {"refractive_index_at_long_wavelengths": 1.91, "electronic_permittivity": 3.66, "refractive_index_at_589_nm": 1.97, "refractive_index_at_589_nm_by_polarisation": {"at 24° from c": 1.92, "at 48° from a": 1.97, "along b": 2.02}, "birefringence_at_long_wavelengths": 0.079, "birefringence_at_589_nm": 0.092, "abbe_number": 22, "onset_of_direct_absorption_at_1_per_μm_eV": 4.62, "onset_above_band_gap_eV": 0.16, "onset_of_direct_absorption_at_10_per_μm_eV": 4.69, "direct_absorption_at_589_nm_per_μm": 0, "efficiency_of_an_ideal_solar_cell_0.5_μm_thick_by_direct_absorption_percent": 0.0}, "structure": {"cell": {"a": 7.955, "b": 18.764, "c": 6.824, "beta": 114.37}, "sites": [["Tl", "4e", 0, 0.1906, 0.25], ["Nd", "4e", 0, 0.4281, 0.25], ["Br", "8f", 0.2256, 0.4521, 0.7015], ["Br", "8f", 0.2437, 0.3239, 0.2193]], "relaxed_in": "r²SCAN+rVV10", "starting_structure": "a calculated one from the Alexandria database"}, "ground_state": {"method": "r²SCAN+rVV10", "program": "our DFT code", "energy_above_hull_meV_per_atom": 102, "magnetic_order_without_4f_moments": "none"}, "notes_on_the_results": {"notes": ["Every transition is moved up by 0.59 eV, which makes the least direct gap 4.62 eV, as in HSE06. The band gap in HSE06 is 4.46 eV, and without phonons nothing is absorbed between the two.", "The transition across r²SCAN+rVV10's least direct gap, at a point near k = (0.41, 0.08, −0.61), is weak: its Kane energy 2|p|²/m is 0.40 eV, as a mean over polarisations. The first transition at that point whose mean Kane energy is 1 eV or more lies 0.80 eV higher. But absorption is strong just above that gap, so the transition across the least direct gap doesn't describe the edge.", "The polarisations' onsets lie close together: their spread, from where one reaches 1 per μm to where all do, is 0.03 eV.", "Up to 12 eV, the mean ε₂, smoothed by 0.1 eV, has peaks of 1.5 at 4.9 eV and 7.3 at 6.5 eV."]}, "run_times": {"this_property": ["Our DFT code, HSE06 single point with band energies (12 atoms, 12 k-points, bands at 7 k-points): 88 s on 16 vCPUs (AMD EPYC).", "Our DFT code, r²SCAN+rVV10 single point with independent-particle optics (12 atoms, 40 k-points, 140 bands, k·p interpolation between the k-points): 3.0 min on 4 vCPUs (Intel Xeon).", "Our DFT code, r²SCAN+rVV10 single point with independent-particle optics (12 atoms, 40 k-points, 1 k-point for the optics, 46 empty bands): 74 s on 4 vCPUs (Intel Xeon).", "Together these used 40 vCPU-minutes."]}}